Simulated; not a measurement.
{"reaction": "ZrEt3 → ZrEt2 + Et", "what": "Loss of Et from triethylzirconium as a radical, in the gas", "ligands": {"Et": "ethyl"}, "about": "Each species is calculated as one uncharged molecule in vacuum, in its lowest form found, whatever its form in a real solid, liquid or vapour. Molecules are chosen to fill series, and some have never been made.", "series": ["Loss of Et from MEt3 as a radical, in the gas", "Loss of X from ZrX3 as a radical, in the gas", "Loss of Et from ZrEtₙ as a radical, in the gas"], "method": {"program": "The DFT code, in Gaussian basis sets, with all electrons and scalar relativity (X2C).", "structures": "Shapes, conformers and spins were searched with the learned potential OrbMol-v2. The lowest few of each spin were then relaxed in PBE0-D3(BJ), which also gave the harmonic vibrations. That used x2c-TZVPPall on C and H, and the energies' basis on other atoms.", "energies": "Single points on those structures, each with a search for lower electronic states, in x2c-TZVPPall (quadruple zeta from K on) with added diffuse functions, and with no counterpoise correction. Open shells are unrestricted, and so is a singlet where that lowers it. Each species has the spin that is lowest in ωB97M-V, which is the main method. ωB97M(2) is a double hybrid. Its second-order term can fail badly for a partly filled d shell, above all in the first row.", "CCSD(T)": "On restricted Hartree–Fock orbitals, in x2c-TZVPPall, plus MP2's change on going to x2c-QZVPPall with added diffuse functions. Hf to Hg instead have cc-pwCVTZ-PP and cc-pwCVQZ-PP, with core potentials. The valence is correlated, with any shells just under it, and the rest is frozen. It isn't extrapolated to a complete basis.", "thermal_terms": "An ideal gas at 1 bar, of rigid rotors with PBE0-D3(BJ)'s unscaled harmonic vibrations. The entropy of modes under about 100 cm⁻¹ is damped by Grimme's formula. Only one conformer counts, so entropies and free energies of floppy molecules are rough. All the methods share these terms, and the spin–orbit shift.", "charges_and_bond_orders": "Intrinsic charges and spin populations come from the DFT code's own form of intrinsic atomic orbitals, and bond orders are Wiberg–Mayer indices in similar orbitals.", "spin_orbit_coupling": "Its shift is that of self-consistent two-component PBE0, in a triple-zeta basis with spin–orbit core potentials on heavy atoms. A light degenerate radical has its first-order lowering instead, and a free F, Cl or Br atom has its hydride's shift plus that lowering (an atom's from the DFT code's built-in PBE atom)."}, "check_against_measurements": "This reaction counts as unchecked, as the check had too few cases like it. On 30 measured transition metals' bond enthalpies (nearly all to F, Cl or methyl, and none of them to Zr or Hf), ωB97M-V is off by a mean of 18 kJ/mol (4.8%), and passes the marks that were set beforehand.", "check_of_the_search": "Of 139 random reactions that were searched again, with 2.5 times the effort and other random starts, 0 of 263 species and 2 of 32 saddles came out over 4 kJ/mol lower. The largest fall in a barrier was 41 kJ/mol (13%). The reaction enthalpies moved by a mean of 0.1 kJ/mol (0.04%). That leaves out 1 whose repeat hadn't ended.", "doubts": ["Some of these results are doubtful; see the notes after them."], "products_less_reactants": {"enthalpy_at_298_K_kJ_per_mol": {"ωB97M-V": 271.7, "PBE0-D3(BJ)": 257.5, "r²SCAN-D4": 241.9, "ωB97M(2)": 272.0, "CCSD(T)": 273.5}, "agreement": "The 5 values agree on its sign. They span 32 kJ/mol, or 12% of ωB97M-V's.", "its_parts_kJ_per_mol": {"ωB97M-V electronic energy": 281.6, "spin–orbit shift": 0.0, "PBE0-D3(BJ) zero-point energy": -8.7, "heating to 298 K": -1.1}, "PBE0-D3(BJ)_entropy_at_298_K_J_per_mol_K": 146, "ωB97M-V_Gibbs_energy_at_1_bar_kJ_per_mol": {"298 K": 228, "500 K": 195, "700 K": 162}, "D3(BJ)_dispersion's_part_of_PBE0's_value_kJ_per_mol": 10.5}, "the_broken_bond_in_PBE0-D3(BJ)": {"ligand": "Et", "distances_Å": {"Zr–C": 2.204}, "bond_order": 0.88, "relaxed_force_constant_N_per_m": 156, "ligand's_intrinsic_charge_e": -0.36, "ligand's_Bader_charge_e": -0.56, "electronic_energy_to_part_the_unrelaxed_fragments_kJ_per_mol": 328, "their_relaxation_afterwards_kJ_per_mol": {"the rest": -24, "the ligand": -36}}, "ceilings_on_the_rate": {"method": "A rough ceiling, as no path was searched: the equilibrium constant, times the rate at which the two products would rejoin if every collision of hard spheres 5 Å across did so, and at most kT/h. A barrier to rejoining, a change of spin or the need to line up makes the real rate lower, perhaps by powers of ten. It's the forward rate alone, in the high-pressure limit, so a small molecule at a reactor's pressure can be far slower, and a surface far faster. The rates aren't checked against measurements, and an error of 10 kJ/mol changes one 8-fold at 300 °C. The methods share their entropies, whose error can be tenfold too, and isn't in the spread.", "200 °C": {"log10_of_the_rate_per_s": {"ωB97M-V": -12.2, "PBE0-D3(BJ)": -10.6, "r²SCAN-D4": -8.9, "ωB97M(2)": -12.2, "CCSD(T)": -12.4}, "spread_across_methods_in_powers_of_ten": 3.5, "in_ωB97M-V": {"set_by": "the products' parting", "ΔH_kJ_per_mol": 270, "log10_of_the_prefactor_of_exp(−ΔH/RT)_per_s": 17.6}}, "300 °C": {"log10_of_the_rate_per_s": {"ωB97M-V": -6.9, "PBE0-D3(BJ)": -5.6, "r²SCAN-D4": -4.1, "ωB97M(2)": -6.9, "CCSD(T)": -7.0}, "spread_across_methods_in_powers_of_ten": 2.9, "in_ωB97M-V": {"set_by": "the products' parting", "ΔH_kJ_per_mol": 269, "log10_of_the_prefactor_of_exp(−ΔH/RT)_per_s": 17.6}}, "400 °C": {"log10_of_the_rate_per_s": {"ωB97M-V": -3.1, "PBE0-D3(BJ)": -2.0, "r²SCAN-D4": -0.8, "ωB97M(2)": -3.2, "CCSD(T)": -3.3}, "spread_across_methods_in_powers_of_ten": 2.5, "in_ωB97M-V": {"set_by": "the products' parting", "ΔH_kJ_per_mol": 268, "log10_of_the_prefactor_of_exp(−ΔH/RT)_per_s": 17.6}}}, "species": [{"species": "ZrEt3", "name": "triethylzirconium", "formula": "C6H15Zr", "spin": "doublet", "⟨S²⟩_in_ωB97M-V": 0.751, "starts_relaxed": {"by the learned potential": 32, "by DFT, until clearly higher": 3}, "in_PBE0-D3(BJ)": {"bonds_to_the_centre": [{"ligand": "Et", "count": 3, "distances_Å": {"Zr–C": 2.199}, "bond_order": 0.9, "relaxed_force_constant_N_per_m": 153, "ligand's_intrinsic_charge_e": -0.36}], "angles_degrees": {"C–Zr–C": [114, 118]}, "centre's_charge_e": {"intrinsic": 1.08, "Bader": 1.67}, "centre's_intrinsic_spin_population": 1.03, "dipole_moment_D": 0.37, "highest_filled_level_eV": -4.56, "orbital_gap_eV": 3.27, "zero_point_energy_kJ_per_mol": 491.8, "entropy_at_298_K_J_per_mol_K": 492, "strongest_harmonic_infrared_bands_[cm⁻¹,km/mol]": [[433, 52], [512, 39], [3020, 184], [3076, 98], [3101, 59]], "atoms_Å": "Zr 0.000 0.000 0.000; C -3.092 -0.683 0.700; C -1.710 -1.290 0.499; H -3.812 -1.391 1.125; H -3.065 0.180 1.372; H -3.509 -0.332 -0.247; H -1.745 -2.155 -0.176; H -1.319 -1.683 1.461; C 0.082 3.023 -1.232; C -0.502 2.141 -0.137; H -0.257 2.706 -2.222; H -0.191 4.078 -1.123; H 1.175 2.981 -1.246; H -0.160 2.485 0.860; H -1.599 2.215 -0.108; C 1.881 0.018 -2.650; C 1.333 -0.855 -1.529; H 1.087 0.325 -3.335; H 2.337 0.935 -2.267; H 2.645 -0.487 -3.250; H 2.155 -1.187 -0.861; H 0.887 -1.778 -1.922"}}, {"species": "ZrEt2", "name": "diethylzirconium", "formula": "C4H10Zr", "spin": "triplet", "⟨S²⟩_in_ωB97M-V": 2.004, "spins_tried": ["singlet", "triplet"], "electronic_energies_of_other_low_spins_over_this_one_kJ_per_mol": {"broken-symmetry singlet (a mixture of spins, with ⟨S²⟩ = 0.74 in ωB97M-V)": {"ωB97M-V": 1.4, "PBE0-D3(BJ)": 9.1, "r²SCAN-D4": 10.3, "ωB97M(2)": 8.6}}, "starts_relaxed": {"by the learned potential": 66, "by DFT, until clearly higher": 6}, "in_PBE0-D3(BJ)": {"bonds_to_the_centre": [{"ligand": "Et", "count": 2, "distances_Å": {"Zr–C": 2.206}, "bond_order": 0.85, "relaxed_force_constant_N_per_m": 184, "ligand's_intrinsic_charge_e": -0.31}], "angles_degrees": {"C–Zr–C": [119]}, "centre's_charge_e": {"intrinsic": 0.63, "Bader": 1.16}, "centre's_intrinsic_spin_population": 1.96, "dipole_moment_D": 0.18, "highest_filled_level_eV": -4.1, "orbital_gap_eV": 2.92, "zero_point_energy_kJ_per_mol": 327.2, "entropy_at_298_K_J_per_mol_K": 382, "strongest_harmonic_infrared_bands_[cm⁻¹,km/mol]": [[497, 50], [512, 28], [2471, 91], [3069, 28], [3078, 33]], "atoms_Å": "Zr 0.000 0.000 0.000; C -2.582 0.115 0.141; C -1.702 0.649 1.244; H -3.179 0.874 -0.363; H -3.235 -0.706 0.440; H -1.999 -0.356 -0.728; H -1.810 0.114 2.189; H -1.804 1.720 1.415; C 2.497 0.679 0.071; C 1.475 1.492 -0.684; H 2.955 1.203 0.909; H 2.063 -0.258 0.574; H 3.286 0.251 -0.550; H 1.350 2.507 -0.311; H 1.642 1.513 -1.763"}}, {"species": "Et", "name": "ethyl radical", "formula": "C2H5", "smiles": "[CH2]C", "spin": "doublet", "⟨S²⟩_in_ωB97M-V": 0.753}], "notes_on_the_results": {"doubts": ["In ωB97M-V the broken-symmetry singlet (a mixture of spins, with ⟨S²⟩ = 0.74 in ωB97M-V) of ZrEt2 is only 1 kJ/mol higher, which is too little to be sure of its spin."]}, "run_times": ["search over shapes, conformers and spins, with the learned potential OrbMol-v2, 3 runs (7 to 22 atoms): 14 to 154 s each on 4 vCPUs (AMD EPYC, Intel Xeon).", "PBE0-D3(BJ) relaxations and vibrations, in the DFT code, 2 runs (15 to 22 atoms): 907 to 1,084 s each on 8 vCPUs (AMD EPYC).", "single points in four functionals, with PBE0's charges and bond orders, in the DFT code, 3 runs (15 to 22 atoms): 237 to 343 s each on 8 vCPUs (AMD EPYC).", "PBE0-D3(BJ) relaxations and vibrations, in the DFT code (7 atoms): 20 s on 4 vCPUs (AMD EPYC).", "single points in four functionals, with PBE0's charges and bond orders, in the DFT code (7 atoms): 19 s on 4 vCPUs (AMD EPYC).", "PBE0 single points without and with spin–orbit coupling, in the DFT code (22 atoms): 114 s on 8 vCPUs (AMD EPYC).", "CCSD(T) in a triple-zeta basis, and MP2 in a quadruple-zeta one, in the DFT code (22 atoms): 51 s on one H200.", "PBE0 single points without and with spin–orbit coupling, in the DFT code, 2 runs (7 to 15 atoms): 6 to 78 s each on 4 vCPUs (AMD EPYC).", "CCSD(T) in a triple-zeta basis, and MP2 in a quadruple-zeta one, in the DFT code (15 atoms): 910 s on 16 vCPUs (AMD EPYC).", "CCSD(T) in a triple-zeta basis, and MP2 in a quadruple-zeta one, in the DFT code (7 atoms): 9 s on 4 vCPUs (AMD EPYC).", "PBE0-D3(BJ) single points of the two unrelaxed fragments, in the DFT code (15 atoms): 13 s on 8 vCPUs (AMD EPYC)."]}